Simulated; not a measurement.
{"formula": "LiCuU2O2Se2", "space_group": "P-4m2", "property": "orbital make-up of the electronic states", "method": {"name": "r²SCAN, with Löwdin's projections of the states", "program": "our DFT code", "known_error": "In our tests on 61 crystals, our DFT code and VASP agreed within 0.05 eV on a centre and 1 point on a share nine times in ten, but another choice of orbitals often changes a share by 10 to 60% of itself, and typically moves a centre by 0.1 eV, or by 0.3 for an early metal's d and 0.7 for a metal's p."}, "notes": ["Our DFT code projects the states on free atoms' orbitals, made orthogonal by Löwdin's method, and our own script averages over energy, so counts and shares are approximate.", "A shell's centre is the mean energy of the middle 80% of its filled states, over all its element's atoms, and its marks are the means around their 10% and 90% points. Its count includes its share of the bonds, so a formally empty shell has one too.", "What a shell has below the lowest energy that is counted, as in the 2s bands of N, O and F, is left out, so its count can be short.", "Energies are from the valence-band top, and states are counted down to −12 eV. A shell may have gaps between its marks, so its centre is a mean and needn't be a level. Weight in a distant band can pull a mark far out, and the centre too.", "In reality the 5f states of U are much changed by spin–orbit coupling and by correlation, which are left out, so their figures are only a rough guide.", "The shares of the highest filled and the lowest empty state are means over any states that are degenerate with them. Those within 0.3 eV can differ, since a flatter band nearby can outweigh that state.", "The rest of the states lies in shells that aren't named, such as most elements' outer s, or in no orbital, as between the atoms. At the lowest empty state it is so large that the named shells are a poor description. Most metals' empty p shells aren't projected on, so their neighbours' counts and shares take in part of that weight.", "The d shell of U is wide enough to take in part of the neighbours' states, so its weight in the filled states can be too high.", "These states are calculated without spin–orbit coupling, which would split Se 4p.", "The remaining notes are on the crystal's structure and ground state.", "A partly filled 5f shell has several states in r²SCAN, and a calculation can end in one that is up to 0.1 eV per atom above the lowest, with another gap and another ranking of the magnetic orders.", "The ground state's moments on uranium are the spins alone, without the orbital moments that spin–orbit coupling brings. The real moments on uranium, and their order, may be quite different, or they may vanish.", "r²SCAN puts the filled 5f levels of uranium too high and the empty ones too low, so the real gap may be much wider than r²SCAN's.", "With spin–orbit coupling a gap in r²SCAN is usually too narrow, so it needn't be nearer the real one than the gap without.", "r²SCAN can choose the wrong magnetic order, or give one to a crystal that really has none."], "caution": "The crystal's structure or ground state is in some doubt; see the notes after the results.", "values": {"filled_shells": {"Cu 3d": {"electrons_per_atom": 9.8, "centre_eV": -3.45, "lower_mark_eV": -4.9, "upper_mark_eV": -2.4}, "U 6d": {"electrons_per_atom": 1.5, "centre_eV": -5.42, "lower_mark_eV": -6.9, "upper_mark_eV": -1.2}, "U 5f": {"electrons_per_atom": 3.1, "centre_eV": -0.44, "lower_mark_eV": -3.8, "upper_mark_eV": -0.1}, "O 2p": {"electrons_per_atom": 4.6, "centre_eV": -5.77, "lower_mark_eV": -6.8, "upper_mark_eV": -4.6}, "Se 4p": {"electrons_per_atom": 4.8, "centre_eV": -4.68, "lower_mark_eV": -6.5, "upper_mark_eV": -2.5}}, "shares_within_0.3_eV_of_the_valence_band_top_percent": {"U 5f": 89, "U 6d": 6, "Se 4p": 2, "O 2p": 2, "the rest": 2}, "shares_within_0.3_eV_of_the_conduction_band_bottom_percent": {"U 5f": 46, "U 6d": 32, "Se 4p": 2, "O 2p": 2, "Cu 3d": 2, "the rest": 16}, "shares_of_the_highest_filled_state_percent": {"U 5f": 83, "U 6d": 8, "Se 4p": 4, "O 2p": 3, "the rest": 2}, "shares_of_the_lowest_empty_state_percent": {"U 6d": 31, "Cu 3d": 7, "Se 4p": 4, "U 5f": 3, "O 2p": 2, "the rest": 53}}, "structure": {"cell": {"a": 3.971, "c": 8.787}, "sites": [["Li", "1a", 0, 0, 0], ["Cu", "1b", 0.5, 0.5, 0], ["U", "2g", 0, 0.5, 0.3553], ["O", "1c", 0.5, 0.5, 0.5], ["O", "1d", 0, 0, 0.5], ["Se", "2g", 0, 0.5, 0.8273]], "relaxed_in": "r²SCAN", "starting_structure": "a calculated one from the Open Quantum Materials Database"}, "ground_state": {"method": "r²SCAN", "program": "our DFT code", "energy_above_hull_meV_per_atom": 123, "magnetic_order": "antiferromagnetic"}, "notes_on_the_results": {"notes": ["The remaining notes are on the crystal's structure and ground state.", "The ground state's band edges weren't searched for again with spin–orbit coupling, so its gap with that may be too wide."]}, "run_times": {"this_property": ["Our DFT code, r²SCAN single point with density of states (32 atoms, 4×4×4 k-mesh, 7×7×7 k-mesh for the density of states, spin-polarised): 6.2 min on 16 vCPUs (Intel Xeon)."]}}